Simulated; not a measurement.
{"material": "amorphous Ga₂O₃ on InP", "family": "amorphous insulators on silicon, germanium and other cubic channels", "design": {"channel": "InP", "host": "Ga", "guest": null, "share": 0.4, "nitrogen": 0}, "what": "one periodic stack of amorphous Ga₂O₃ and InP(001), with two interfaces", "formula": "Ga68In48O114P40", "method": "A stack is periodic, with two abrupt interfaces on InP(001), and has no native oxide, interlayer, hydrogen or fixed charge. Both of the channel's faces end in In. The insulator has just enough extra anions to take the electrons of the faces' cut bonds. The insulator was melted and quenched between the faces by the learned potential PET-MAD, with every mass set to 25 u, under restraints that keep the channel whole, its back bonds free of anions, the anions apart and the film unpolarised. Then r²SCAN relaxed it for up to about eight steps at one k-point, with the channel's inner planes held, and lined up the two sides by the potentials at their atoms. The insulator's edges are medians over 6 cells of the glass alone, which PET-MAD quenched and r²SCAN relaxed. They are from PBE0 with 1/ε∞ of exact exchange, in one snapshot of PET-MAD's zero-point and 300 K vibrations. The channel's edges are HSE06's at r²SCAN's lattice, with the valence edge raised as spin–orbit coupling raises r²SCAN's. The code is our DFT code, but for the channel's lattice and spin–orbit shift and the glass's ε∞, which are VASP's.", "check_against_measurements": {"summary": "This method failed its check, against internal photoemission from one group on 12 channels and photoemission from seven groups on silicon. Between channels, a change in the insulator's conduction edge over the channel's valence edge was 0.68 eV off (root mean square), where 0.5 was allowed and predicting no change gives 0.70. A change of insulator was 0.69 eV off for electrons, against 0.64, and 0.87 for holes, against 0.92. Without silica, both were about twice as far off as predicting no change. Against internal photoemission, the conduction edges of insulators other than silica lay 0.5 eV too low on silicon, on average, and 0.5 eV too high on germanium. Barriers for holes were 0.7 eV too high on average, and Al₂O₃'s and HfO₂'s on silicon 0.9 to 2.3 eV too high. Nine of the alloy channels weren't compared, SiGe among them. The channel's gap, which the barrier for electrons subtracts, is unchecked, as are the density, the permittivity and the bonds.", "properties": {}}, "caveats": ["The potential feels no long-range field, and it sets where the ions near the interface end up, and so the interface's dipole. Melting eight pairs again in r²SCAN moved their mean barriers by up to 0.7 eV, and the standard errors leave that out.", "A stack has a gap if r²SCAN gives it over 0.3 eV at its one k-point. The others are averaged in, and the mean is unsound if they are the majority.", "By our own rule, a cell is partly crystallised if its cations' strongest Bragg peak is over half a perfect crystal's. Glassy ones have 0.15 to 0.4 of it, and some lie between.", "The hybrid's gaps of these glasses can miss those of real films by about 2 eV either way. Silica's is 9.9 eV against a measured 8.9 (Afanas'ev and Stesmans, 2000)."], "this_stack": {"electron_barrier_ev": 0.309, "hole_barrier_ev": 3.047, "r2scan_gap_at_one_k_point_ev": 1.216}, "mean_of_all_stacks": {"electron_barrier_ev": 0.389, "hole_barrier_ev": 2.968, "percent_with_a_gap": 100.0}, "partly_crystallised": false, "strongest_bragg_peak_of_the_cations": 0.156, "mean_atom_of_the_channel_faces": {"bonds_to_insulator_anions": 2.625, "bonds_to_insulator_cations": 0.25, "bonds_along_the_face": 0.0, "share_with_under_four_bonds": 0.0}, "largest_force_left_ev_angstrom": 0.065, "quench_ps": 14.4, "structure_from_learned_potential": {"lattice_angstrom": [[11.81, 0.0, 0.0], [0.0, 11.81, 0.0], [0.0, 0.0, 33.87]], "sites_fractional": [["In", 0.9779, 0.9646, 0.445], ["In", 0.2367, 0.2565, 0.4397], ["In", 0.0178, 0.5033, 0.437], ["In", 0.2418, 0.7474, 0.4345], ["In", 0.4846, 0.9927, 0.4309], ["In", 0.766, 0.2636, 0.4264], ["In", 0.5077, 0.5177, 0.4449], ["In", 0.7527, 0.7452, 0.4225], ["P", 0.129, 0.375, 0.3909], ["P", 0.3692, 0.1377, 0.394], ["P", 0.1191, 0.8807, 0.3943], ["P", 0.3733, 0.6182, 0.395], ["P", 0.6201, 0.3845, 0.3935], ["P", 0.8811, 0.1096, 0.3952], ["P", 0.6225, 0.884, 0.388], ["P", 0.8843, 0.6129, 0.3895], ["In", 0.9999, 0.2466, 0.3504], ["In", 0.2487, 0.0038, 0.3503], ["In", 0.002, 0.7517, 0.3491], ["In", 0.2526, 0.5001, 0.3487], ["In", 0.5, 0.2532, 0.3496], ["In", 0.7529, 0.0029, 0.3475], ["In", 0.4962, 0.7464, 0.3502], ["In", 0.749, 0.4985, 0.3477], ["P", 0.125, 0.125, 0.3051], ["P", 0.375, 0.375, 0.3051], ["P", 0.125, 0.625, 0.3051], ["P", 0.375, 0.875, 0.3051], ["P", 0.625, 0.125, 0.3051], ["P", 0.875, 0.375, 0.3051], ["P", 0.625, 0.625, 0.3051], ["P", 0.875, 0.875, 0.3051], ["In", 0.0, 0.0, 0.2615], ["In", 0.25, 0.25, 0.2615], ["In", 0.0, 0.5, 0.2615], ["In", 0.25, 0.75, 0.2615], ["In", 0.5, 0.0, 0.2615], ["In", 0.75, 0.25, 0.2615], ["In", 0.5, 0.5, 0.2615], ["In", 0.75, 0.75, 0.2615], ["P", 0.125, 0.375, 0.2179], ["P", 0.375, 0.125, 0.2179], ["P", 0.125, 0.875, 0.2179], ["P", 0.375, 0.625, 0.2179], ["P", 0.625, 0.375, 0.2179], ["P", 0.875, 0.125, 0.2179], ["P", 0.625, 0.875, 0.2179], ["P", 0.875, 0.625, 0.2179], ["In", 0.0, 0.25, 0.1743], ["In", 0.25, 0.0, 0.1743], ["In", 0.0, 0.75, 0.1743], ["In", 0.25, 0.5, 0.1743], ["In", 0.5, 0.25, 0.1743], ["In", 0.75, 0.0, 0.1743], ["In", 0.5, 0.75, 0.1743], ["In", 0.75, 0.5, 0.1743], ["P", 0.125, 0.125, 0.1308], ["P", 0.375, 0.375, 0.1308], ["P", 0.125, 0.625, 0.1308], ["P", 0.375, 0.875, 0.1308], ["P", 0.625, 0.125, 0.1308], ["P", 0.875, 0.375, 0.1308], ["P", 0.625, 0.625, 0.1308], ["P", 0.875, 0.875, 0.1308], ["In", 0.0036, 0.9954, 0.0877], ["In", 0.2559, 0.2446, 0.0861], ["In", 0.0035, 0.493, 0.0853], ["In", 0.2526, 0.7465, 0.087], ["In", 0.4951, 0.0046, 0.0847], ["In", 0.7548, 0.2472, 0.0874], ["In", 0.4957, 0.5067, 0.0873], ["In", 0.7514, 0.7431, 0.0844], ["P", 0.1313, 0.3648, 0.0401], ["P", 0.3645, 0.1184, 0.0388], ["P", 0.1135, 0.8557, 0.044], ["P", 0.3736, 0.627, 0.0405], ["P", 0.6223, 0.3753, 0.0486], ["P", 0.8843, 0.1222, 0.0432], ["P", 0.6194, 0.873, 0.0436], ["P", 0.8605, 0.5943, 0.043], ["In", 0.0386, 0.2073, 0.9977], ["In", 0.242, 0.9453, 0.9944], ["In", 0.9862, 0.721, 0.0027], ["In", 0.2503, 0.4951, 0.996], ["In", 0.4891, 0.2726, 0.0028], ["In", 0.7649, 0.984, 0.0049], ["In", 0.5008, 0.7456, 0.9944], ["In", 0.7131, 0.4793, 0.9895], ["Ga", 0.7387, 0.3244, 0.6683], ["Ga", 0.0248, 0.1584, 0.775], ["O", 0.3411, 0.9573, 0.5455], ["O", 0.2298, 0.514, 0.6174], ["O", 0.3761, 0.3015, 0.73], ["O", 0.7548, 0.7251, 0.6507], ["O", 0.3053, 0.0226, 0.9219], ["Ga", 0.3731, 0.8468, 0.5055], ["Ga", 0.8795, 0.1927, 0.6152], ["O", 0.7256, 0.953, 0.7677], ["Ga", 0.0146, 0.7079, 0.7466], ["Ga", 0.2208, 0.0359, 0.8334], ["O", 0.7395, 0.0596, 0.9494], ["O", 0.2911, 0.3828, 0.4839], ["O", 0.9796, 0.9514, 0.5076], ["Ga", 0.4107, 0.3354, 0.5159], ["O", 0.4841, 0.1685, 0.9507], ["Ga", 0.7594, 0.7362, 0.9562], ["Ga", 0.2789, 0.3235, 0.7722], ["O", 0.4792, 0.6794, 0.9319], ["Ga", 0.5267, 0.9333, 0.6557], ["O", 0.7528, 0.3877, 0.8441], ["O", 0.4677, 0.8657, 0.7597], ["Ga", 0.1791, 0.4379, 0.5195], ["O", 0.9874, 0.1016, 0.7244], ["O", 0.8615, 0.066, 0.584], ["Ga", 0.1171, 0.6941, 0.5145], ["Ga", 0.2024, 0.9289, 0.5767], ["Ga", 0.7618, 0.0186, 0.8156], ["O", 0.9433, 0.2927, 0.7882], ["O", 0.5328, 0.3661, 0.4836], ["O", 0.0237, 0.4693, 0.9085], ["O", 0.2276, 0.4551, 0.6959], ["O", 0.3718, 0.8086, 0.8711], ["Ga", 0.1436, 0.7646, 0.8335], ["Ga", 0.4564, 0.0614, 0.5373], ["O", 0.4182, 0.4219, 0.9765], ["Ga", 0.5089, 0.396, 0.656], ["Ga", 0.8502, 0.5922, 0.5267], ["Ga", 0.9008, 0.5633, 0.9126], ["Ga", 0.8621, 0.5252, 0.7275], ["Ga", 0.8963, 0.6156, 0.8163], ["O", 0.0006, 0.4737, 0.8283], ["O", 0.4992, 0.7815, 0.6703], ["Ga", 0.8981, 0.3369, 0.8374], ["O", 0.1457, 0.0479, 0.7862], ["O", 0.1526, 0.7007, 0.7234], ["O", 0.9566, 0.2215, 0.5337], ["Ga", 0.1653, 0.9114, 0.7563], ["Ga", 0.4768, 0.7279, 0.7267], ["Ga", 0.6657, 0.0957, 0.5061], ["O", 0.813, 0.4446, 0.5102], ["O", 0.3701, 0.3236, 0.6401], ["O", 0.0128, 0.7844, 0.6576], ["Ga", 0.3059, 0.271, 0.8599], ["Ga", 0.0041, 0.3142, 0.9176], ["O", 0.4514, 0.5413, 0.6541], ["O", 0.1283, 0.0625, 0.5601], ["O", 0.5223, 0.833, 0.5171], ["O", 0.686, 0.2006, 0.8968], ["Ga", 0.8734, 0.7795, 0.6768], ["O", 0.6898, 0.758, 0.9057], ["O", 0.5231, 0.0723, 0.4848], ["O", 0.6001, 0.0845, 0.558], ["O", 0.5493, 0.7946, 0.8346], ["Ga", 0.6326, 0.6967, 0.8027], ["Ga", 0.2411, 0.6565, 0.5893], ["O", 0.9091, 0.3465, 0.4451], ["Ga", 0.2245, 0.5682, 0.7385], ["O", 0.2825, 0.5419, 0.9338], ["Ga", 0.2659, 0.8825, 0.9001], ["O", 0.1909, 0.9398, 0.6311], ["O", 0.7827, 0.1672, 0.6609], ["O", 0.242, 0.7726, 0.4959], ["O", 0.7266, 0.2334, 0.49], ["O", 0.0149, 0.5239, 0.7434], ["O", 0.7815, 0.7418, 0.8127], ["O", 0.7884, 0.9466, 0.8651], ["Ga", 0.1847, 0.1277, 0.9249], ["Ga", 0.736, 0.0226, 0.67], ["O", 0.7573, 0.9791, 0.5176], ["O", 0.2135, 0.1659, 0.6821], ["Ga", 0.7373, 0.4523, 0.5948], ["O", 0.3606, 0.6267, 0.7193], ["Ga", 0.4964, 0.676, 0.6292], ["Ga", 0.7625, 0.2158, 0.9456], ["Ga", 0.2762, 0.0231, 0.6662], ["O", 0.6247, 0.561, 0.8342], ["Ga", 0.7263, 0.9771, 0.5745], ["O", 0.0221, 0.1968, 0.6342], ["O", 0.3719, 0.8783, 0.4512], ["O", 0.5024, 0.5883, 0.5059], ["O", 0.1989, 0.1526, 0.8699], ["O", 0.3765, 0.0097, 0.8259], ["O", 0.1605, 0.166, 0.4827], ["Ga", 0.5253, 0.7874, 0.8922], ["O", 0.6617, 0.9586, 0.6261], ["O", 0.1502, 0.6545, 0.8747], ["O", 0.8263, 0.5757, 0.5809], ["O", 0.9035, 0.2742, 0.9581], ["O", 0.6503, 0.434, 0.6396], ["O", 0.1894, 0.5766, 0.5421], ["Ga", 0.7545, 0.7105, 0.5986], ["O", 0.9, 0.6681, 0.9499], ["O", 0.9598, 0.7026, 0.5206], ["Ga", 0.5779, 0.9795, 0.7511], ["O", 0.194, 0.3233, 0.559], ["O", 0.413, 0.9036, 0.978], ["O", 0.1354, 0.2678, 0.9416], ["Ga", 0.4066, 0.8559, 0.8153], ["O", 0.5313, 0.4293, 0.9014], ["O", 0.9529, 0.2457, 0.8743], ["Ga", 0.6802, 0.4486, 0.7982], ["O", 0.2579, 0.7103, 0.645], ["O", 0.6558, 0.6484, 0.9829], ["O", 0.2045, 0.8136, 0.9424], ["O", 0.6025, 0.9991, 0.6983], ["O", 0.2373, 0.4035, 0.8619], ["O", 0.2228, 0.9213, 0.7057], ["O", 0.1138, 0.6369, 0.4593], ["O", 0.8425, 0.8417, 0.9839], ["O", 0.6498, 0.3165, 0.9625], ["Ga", 0.055, 0.4086, 0.7762], ["O", 0.8082, 0.5258, 0.7807], ["Ga", 0.5024, 0.5554, 0.5587], ["O", 0.5912, 0.6604, 0.7535], ["O", 0.6255, 0.0697, 0.8375], ["O", 0.6104, 0.6648, 0.4447], ["O", 0.9005, 0.0585, 0.7926], ["O", 0.1632, 0.7811, 0.5676], ["Ga", 0.4379, 0.5232, 0.9336], ["Ga", 0.1571, 0.8088, 0.6689], ["Ga", 0.1854, 0.6629, 0.9321], ["Ga", 0.0559, 0.1525, 0.6814], ["Ga", 0.2921, 0.3885, 0.5962], ["O", 0.6261, 0.4327, 0.5572], ["Ga", 0.4826, 0.1342, 0.8223], ["O", 0.8208, 0.3338, 0.6137], ["O", 0.4142, 0.0287, 0.6455], ["O", 0.7468, 0.7004, 0.5089], ["O", 0.582, 0.2954, 0.6906], ["Ga", 0.5488, 0.2684, 0.9126], ["O", 0.1564, 0.9077, 0.8605], ["O", 0.841, 0.9319, 0.6942], ["Ga", 0.2825, 0.3086, 0.6862], ["O", 0.876, 0.6837, 0.7223], ["O", 0.2167, 0.4701, 0.7808], ["O", 0.1166, 0.6166, 0.978], ["O", 0.7986, 0.8342, 0.5698], ["O", 0.6081, 0.644, 0.5925], ["Ga", 0.6678, 0.4802, 0.8797], ["O", 0.4515, 0.2176, 0.8715], ["Ga", 0.2039, 0.1786, 0.5337], ["O", 0.764, 0.4928, 0.9222], ["Ga", 0.8521, 0.8372, 0.5136], ["Ga", 0.6709, 0.3721, 0.5103], ["O", 0.1339, 0.2758, 0.758], ["O", 0.5507, 0.9466, 0.9086], ["O", 0.8201, 0.3978, 0.7048], ["O", 0.2479, 0.8192, 0.7948], ["O", 0.3435, 0.2328, 0.8084], ["Ga", 0.5293, 0.2636, 0.7407], ["O", 0.5243, 0.1225, 0.7669], ["O", 0.0127, 0.8704, 0.7503], ["O", 0.029, 0.6975, 0.8027], ["Ga", 0.5952, 0.713, 0.4971], ["Ga", 0.1222, 0.4986, 0.8651], ["Ga", 0.7882, 0.7878, 0.865], ["O", 0.8881, 0.6582, 0.8695], ["O", 0.1219, 0.0627, 0.9697], ["Ga", 0.9287, 0.3304, 0.4988], ["Ga", 0.4534, 0.018, 0.9435], ["O", 0.4005, 0.6621, 0.5844], ["O", 0.0403, 0.4409, 0.4973], ["O", 0.3682, 0.1927, 0.5354], ["Ga", 0.8901, 0.9722, 0.7448], ["O", 0.5803, 0.3534, 0.7794], ["Ga", 0.2978, 0.5691, 0.6653], ["Ga", 0.6766, 0.0379, 0.8937], ["O", 0.8532, 0.8458, 0.457], ["O", 0.4057, 0.4259, 0.5607], ["Ga", 0.9724, 0.0707, 0.5423]]}, "structure_after_r2scan": {"lattice_angstrom": [[11.81, 0.0, 0.0], [0.0, 11.81, 0.0], [0.0, 0.0, 33.87]], "sites_fractional": [["In", 0.9801, 0.9697, 0.4455], ["In", 0.2373, 0.2605, 0.4403], ["In", 0.0189, 0.5064, 0.4379], ["In", 0.2422, 0.7516, 0.4351], ["In", 0.4861, 0.9967, 0.4311], ["In", 0.7684, 0.2677, 0.4272], ["In", 0.5105, 0.5226, 0.4448], ["In", 0.7554, 0.7503, 0.4229], ["P", 0.1288, 0.3781, 0.3914], ["P", 0.3695, 0.1412, 0.3946], ["P", 0.1192, 0.8838, 0.3947], ["P", 0.3738, 0.6211, 0.396], ["P", 0.6211, 0.3869, 0.3944], ["P", 0.8813, 0.1127, 0.3959], ["P", 0.6237, 0.8868, 0.3886], ["P", 0.885, 0.615, 0.3905], ["In", 0.0007, 0.2482, 0.3505], ["In", 0.2502, 0.0053, 0.3505], ["In", 0.0028, 0.7527, 0.3493], ["In", 0.2543, 0.5015, 0.3489], ["In", 0.5018, 0.2547, 0.3496], ["In", 0.7545, 0.0046, 0.3474], ["In", 0.4974, 0.7477, 0.3505], ["In", 0.7503, 0.5, 0.3481], ["P", 0.125, 0.125, 0.3051], ["P", 0.375, 0.375, 0.3051], ["P", 0.125, 0.625, 0.3051], ["P", 0.375, 0.875, 0.3051], ["P", 0.625, 0.125, 0.3051], ["P", 0.875, 0.375, 0.3051], ["P", 0.625, 0.625, 0.3051], ["P", 0.875, 0.875, 0.3051], ["In", 0.0, 0.0, 0.2615], ["In", 0.25, 0.25, 0.2615], ["In", 0.0, 0.5, 0.2615], ["In", 0.25, 0.75, 0.2615], ["In", 0.5, 0.0, 0.2615], ["In", 0.75, 0.25, 0.2615], ["In", 0.5, 0.5, 0.2615], ["In", 0.75, 0.75, 0.2615], ["P", 0.125, 0.375, 0.2179], ["P", 0.375, 0.125, 0.2179], ["P", 0.125, 0.875, 0.2179], ["P", 0.375, 0.625, 0.2179], ["P", 0.625, 0.375, 0.2179], ["P", 0.875, 0.125, 0.2179], ["P", 0.625, 0.875, 0.2179], ["P", 0.875, 0.625, 0.2179], ["In", 0.0, 0.25, 0.1743], ["In", 0.25, 0.0, 0.1743], ["In", 0.0, 0.75, 0.1743], ["In", 0.25, 0.5, 0.1743], ["In", 0.5, 0.25, 0.1743], ["In", 0.75, 0.0, 0.1743], ["In", 0.5, 0.75, 0.1743], ["In", 0.75, 0.5, 0.1743], ["P", 0.125, 0.125, 0.1308], ["P", 0.375, 0.375, 0.1308], ["P", 0.125, 0.625, 0.1308], ["P", 0.375, 0.875, 0.1308], ["P", 0.625, 0.125, 0.1308], ["P", 0.875, 0.375, 0.1308], ["P", 0.625, 0.625, 0.1308], ["P", 0.875, 0.875, 0.1308], ["In", 0.0021, 0.9975, 0.0877], ["In", 0.2541, 0.2466, 0.0861], ["In", 0.0027, 0.4943, 0.0856], ["In", 0.2513, 0.7484, 0.0868], ["In", 0.4936, 0.0062, 0.0851], ["In", 0.7528, 0.2496, 0.0877], ["In", 0.4944, 0.5083, 0.0875], ["In", 0.7506, 0.745, 0.0845], ["P", 0.1324, 0.3699, 0.04], ["P", 0.3649, 0.122, 0.0382], ["P", 0.1148, 0.8616, 0.0436], ["P", 0.3741, 0.63, 0.0401], ["P", 0.6239, 0.3801, 0.0483], ["P", 0.8846, 0.1281, 0.0434], ["P", 0.6195, 0.8766, 0.0433], ["P", 0.8612, 0.5968, 0.0425], ["In", 0.0399, 0.213, 0.9985], ["In", 0.2453, 0.9562, 0.9955], ["In", 0.9886, 0.7265, 0.0031], ["In", 0.2517, 0.499, 0.9953], ["In", 0.4896, 0.2789, 0.003], ["In", 0.7652, 0.9904, 0.0052], ["In", 0.5021, 0.7504, 0.9947], ["In", 0.7173, 0.4853, 0.9901], ["Ga", 0.7436, 0.3336, 0.6686], ["Ga", 0.0289, 0.1687, 0.776], ["O", 0.3437, 0.9622, 0.5465], ["O", 0.2343, 0.5211, 0.6184], ["O", 0.3808, 0.312, 0.7308], ["O", 0.7591, 0.7348, 0.6508], ["O", 0.3086, 0.0318, 0.9228], ["Ga", 0.3738, 0.8531, 0.5056], ["Ga", 0.8838, 0.2015, 0.615], ["O", 0.7308, 0.9642, 0.7682], ["Ga", 0.0185, 0.719, 0.7468], ["Ga", 0.2252, 0.0463, 0.8341], ["O", 0.7449, 0.0668, 0.9492], ["O", 0.2914, 0.3885, 0.4849], ["O", 0.9814, 0.9577, 0.5087], ["Ga", 0.4118, 0.3418, 0.5164], ["O", 0.4879, 0.1754, 0.9506], ["Ga", 0.7616, 0.7428, 0.957], ["Ga", 0.2839, 0.3352, 0.7731], ["O", 0.4822, 0.6861, 0.9314], ["Ga", 0.5309, 0.9431, 0.6566], ["O", 0.7579, 0.3972, 0.8441], ["O", 0.4726, 0.8761, 0.7604], ["Ga", 0.1804, 0.4442, 0.5205], ["O", 0.9917, 0.1131, 0.7253], ["O", 0.8644, 0.0724, 0.5853], ["Ga", 0.1187, 0.6992, 0.5149], ["Ga", 0.2049, 0.9356, 0.5772], ["Ga", 0.7666, 0.0268, 0.8165], ["O", 0.9472, 0.3027, 0.7886], ["O", 0.5344, 0.3718, 0.4846], ["O", 0.0284, 0.4786, 0.9088], ["O", 0.2326, 0.4653, 0.697], ["O", 0.375, 0.8211, 0.8718], ["Ga", 0.1461, 0.7755, 0.8343], ["Ga", 0.4579, 0.0673, 0.5375], ["O", 0.4202, 0.4269, 0.9753], ["Ga", 0.5138, 0.4046, 0.6565], ["Ga", 0.8525, 0.5989, 0.5269], ["Ga", 0.905, 0.5717, 0.9129], ["Ga", 0.8665, 0.5356, 0.7278], ["Ga", 0.9003, 0.627, 0.8168], ["O", 0.006, 0.4839, 0.8286], ["O", 0.504, 0.7908, 0.6709], ["Ga", 0.9036, 0.3476, 0.838], ["O", 0.1499, 0.0583, 0.7869], ["O", 0.1572, 0.7114, 0.7244], ["O", 0.9557, 0.2282, 0.5361], ["Ga", 0.1694, 0.9217, 0.7572], ["Ga", 0.4815, 0.7386, 0.7271], ["Ga", 0.6667, 0.1017, 0.5064], ["O", 0.8138, 0.4513, 0.511], ["O", 0.3745, 0.3329, 0.6411], ["O", 0.0174, 0.7945, 0.6593], ["Ga", 0.3119, 0.2812, 0.8604], ["Ga", 0.01, 0.3236, 0.9184], ["O", 0.4567, 0.5499, 0.6554], ["O", 0.1305, 0.0692, 0.5612], ["O", 0.5232, 0.8384, 0.5173], ["O", 0.6912, 0.2073, 0.8964], ["Ga", 0.8765, 0.79, 0.6772], ["O", 0.693, 0.7666, 0.9063], ["O", 0.5243, 0.0769, 0.4853], ["O", 0.6018, 0.09, 0.5586], ["O", 0.551, 0.8021, 0.8351], ["Ga", 0.636, 0.7061, 0.8035], ["Ga", 0.244, 0.6631, 0.5899], ["O", 0.9108, 0.3499, 0.4468], ["Ga", 0.2298, 0.5795, 0.7393], ["O", 0.2858, 0.5511, 0.9331], ["Ga", 0.2677, 0.8925, 0.901], ["O", 0.195, 0.9487, 0.6319], ["O", 0.7883, 0.1768, 0.6617], ["O", 0.2409, 0.7813, 0.4966], ["O", 0.7281, 0.2394, 0.4914], ["O", 0.0189, 0.5338, 0.7438], ["O", 0.7843, 0.752, 0.8137], ["O", 0.7937, 0.955, 0.8658], ["Ga", 0.1892, 0.1377, 0.9258], ["Ga", 0.7399, 0.0326, 0.6705], ["O", 0.7596, 0.9863, 0.5182], ["O", 0.2172, 0.1769, 0.6828], ["Ga", 0.7407, 0.4599, 0.595], ["O", 0.3656, 0.6375, 0.7202], ["Ga", 0.5007, 0.6841, 0.6299], ["Ga", 0.7683, 0.2226, 0.9452], ["Ga", 0.2788, 0.033, 0.6669], ["O", 0.6293, 0.5699, 0.8344], ["Ga", 0.7289, 0.9851, 0.5749], ["O", 0.0258, 0.2057, 0.6348], ["O", 0.3738, 0.8816, 0.4514], ["O", 0.5044, 0.5941, 0.5066], ["O", 0.2049, 0.1628, 0.8704], ["O", 0.3804, 0.0202, 0.8259], ["O", 0.1592, 0.1737, 0.4841], ["Ga", 0.5282, 0.7958, 0.8928], ["O", 0.6651, 0.9685, 0.6269], ["O", 0.1548, 0.6645, 0.8746], ["O", 0.8293, 0.5831, 0.5813], ["O", 0.9085, 0.2817, 0.958], ["O", 0.6548, 0.4431, 0.6403], ["O", 0.1926, 0.5833, 0.5429], ["Ga", 0.758, 0.7177, 0.5986], ["O", 0.9026, 0.6767, 0.9499], ["O", 0.9621, 0.7092, 0.5217], ["Ga", 0.5827, 0.9899, 0.7519], ["O", 0.1956, 0.3299, 0.5604], ["O", 0.4156, 0.91, 0.9785], ["O", 0.1421, 0.2785, 0.9419], ["Ga", 0.41, 0.8663, 0.8162], ["O", 0.536, 0.437, 0.9014], ["O", 0.9599, 0.2563, 0.8745], ["Ga", 0.6859, 0.4586, 0.7984], ["O", 0.2611, 0.7185, 0.6459], ["O", 0.6577, 0.6539, 0.9831], ["O", 0.2062, 0.8225, 0.9428], ["O", 0.6066, 0.0096, 0.6992], ["O", 0.2428, 0.4136, 0.8619], ["O", 0.226, 0.9323, 0.7067], ["O", 0.1153, 0.6404, 0.4604], ["O", 0.8431, 0.8475, 0.9854], ["O", 0.6558, 0.3229, 0.962], ["Ga", 0.0591, 0.4194, 0.7768], ["O", 0.8134, 0.5369, 0.7811], ["Ga", 0.5048, 0.5619, 0.5593], ["O", 0.5951, 0.6707, 0.7542], ["O", 0.629, 0.0754, 0.838], ["O", 0.6135, 0.6692, 0.4453], ["O", 0.9052, 0.0683, 0.7935], ["O", 0.1651, 0.7878, 0.5692], ["Ga", 0.4406, 0.5301, 0.9332], ["Ga", 0.1623, 0.8184, 0.6696], ["Ga", 0.189, 0.672, 0.9328], ["Ga", 0.0593, 0.1643, 0.6822], ["Ga", 0.2951, 0.3955, 0.5968], ["O", 0.6283, 0.4388, 0.5582], ["Ga", 0.4876, 0.1435, 0.823], ["O", 0.8252, 0.3427, 0.6144], ["O", 0.4176, 0.0383, 0.6471], ["O", 0.7478, 0.7071, 0.5102], ["O", 0.5867, 0.3033, 0.691], ["Ga", 0.5552, 0.2762, 0.9133], ["O", 0.1592, 0.9185, 0.861], ["O", 0.845, 0.9421, 0.6949], ["Ga", 0.2875, 0.319, 0.6871], ["O", 0.8801, 0.6939, 0.7225], ["O", 0.2211, 0.4814, 0.7814], ["O", 0.1191, 0.6229, 0.978], ["O", 0.8015, 0.8425, 0.5706], ["O", 0.6116, 0.6518, 0.5931], ["Ga", 0.672, 0.4884, 0.88], ["O", 0.4574, 0.2278, 0.8717], ["Ga", 0.2056, 0.1857, 0.5347], ["O", 0.7687, 0.5004, 0.922], ["Ga", 0.8539, 0.8437, 0.5141], ["Ga", 0.6723, 0.3784, 0.511], ["O", 0.139, 0.2862, 0.7593], ["O", 0.5548, 0.9536, 0.9095], ["O", 0.8231, 0.4086, 0.7054], ["O", 0.2516, 0.8294, 0.7956], ["O", 0.3486, 0.2434, 0.8088], ["Ga", 0.5339, 0.2734, 0.7411], ["O", 0.5298, 0.1332, 0.7676], ["O", 0.0169, 0.8814, 0.7508], ["O", 0.032, 0.7093, 0.803], ["Ga", 0.5965, 0.7186, 0.4972], ["Ga", 0.1276, 0.5087, 0.8658], ["Ga", 0.7932, 0.7965, 0.8662], ["O", 0.8922, 0.6669, 0.8698], ["O", 0.1238, 0.0715, 0.9697], ["Ga", 0.9299, 0.336, 0.5004], ["Ga", 0.4569, 0.0248, 0.9444], ["O", 0.4036, 0.6679, 0.5857], ["O", 0.0408, 0.4467, 0.4991], ["O", 0.3699, 0.1985, 0.5358], ["Ga", 0.8948, 0.9832, 0.7454], ["O", 0.586, 0.3639, 0.7793], ["Ga", 0.3028, 0.5779, 0.6657], ["Ga", 0.6808, 0.0444, 0.8947], ["O", 0.8558, 0.851, 0.4577], ["O", 0.4081, 0.4322, 0.5614], ["Ga", 0.9747, 0.077, 0.5431]]}, "definitions": "The barrier for holes is the channel's valence edge less the insulator's, and that for electrons is the insulator's conduction edge less the channel's. By our own rule, the glass's valence edge passes over one filled level for every 20 anions, which in oxides usually puts it 0.2 to 0.7 eV under the highest, and with nitrogen can put it further. Its conduction edge passes over up to as many empty levels that are spread over fewer than ten atoms.", "run_times": ["r²SCAN and HSE06 on the channel's crystal in our DFT code (8 atoms): 28 s on 16 vCPUs (AMD EPYC).", "melt, quench and vibrations of the glass with PET-MAD, 6 runs (125 atoms): 2,142 to 2,286 s each on 4 vCPUs (AMD EPYC).", "r²SCAN relaxation of the glass in our DFT code, 6 runs (125 atoms): 135 to 645 s each on 16 vCPUs (AMD EPYC, Intel Xeon).", "levels of the glass in our DFT code, once with HSE06 and twice with dielectric-dependent PBE0, 6 runs (125 atoms): 434 to 827 s each on 16 vCPUs (AMD EPYC).", "melt and quench of the insulator on the channel with PET-MAD, 10 runs (270 atoms): 1,239 to 1,712 s each on 16 vCPUs (AMD EPYC).", "r²SCAN relaxation of the stack in our DFT code, 10 runs (270 atoms): 209 to 577 s each on 16 vCPUs (AMD EPYC, Intel Xeon)."]}